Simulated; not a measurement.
{"formula": "Be4Te3Se", "space_group": "P-4m2", "property": "spin–orbit splittings at the band edges", "method": {"name": "r²SCAN with spin–orbit coupling", "program": "dft", "known_error": "In our tests on 11 semiconductors with no atom heavier than tellurium, r²SCAN's split-off energies were typically 5% under the measured ones (in Carrier and Wei, arXiv:cond-mat/0403409), while its gaps are usually too narrow, and its spin splittings have had only one test against measurement (Sakano et al., arXiv:1205.3005)."}, "notes": ["The bands, and so the gap, were made self-consistent with spin–orbit coupling, with no atom moved.", "The remaining notes are on the crystal's structure and ground state.", "The gap in r²SCAN is typically 20 to 30% too narrow, by our tests.", "With spin–orbit coupling a gap in r²SCAN is usually too narrow, so it needn't be nearer the real one than the gap without."], "structure": {"cell": {"a": 3.92, "c": 11.049}, "sites": [["Be", "2g", 0, 0.5, 0.1299], ["Be", "2g", 0, 0.5, 0.6103], ["Te", "1a", 0, 0, 0], ["Te", "2f", 0.5, 0.5, 0.2595], ["Se", "1d", 0, 0, 0.5]], "relaxed_in": "r²SCAN", "starting_structure": "a calculated one, made by putting other elements into a structure from the Materials Project or the Crystallography Open Database and relaxing it with the learned potential PET-OMat"}, "values": {"r²SCAN_gap_without_the_coupling_eV": 2.3, "r²SCAN_gap_with_the_coupling_eV": 2.03, "valence_top_at": "Γ", "conduction_bottom_at": "Γ", "valence_split_off_energy_eV": 0.84, "valence_spin_splitting_meV": 0, "valence_spin_splitting_coefficient_α_eV_Å": "under 0.05", "conduction_spin_splitting_meV": 0, "conduction_spin_splitting_coefficient_α_eV_Å": "under 0.05"}, "ground_state": {"method": "r²SCAN", "program": "dft", "energy_above_hull_meV_per_atom": 28, "magnetic_order": "none"}, "notes_on_the_results": {"notes": ["Without the coupling, the valence edge at Γ has three levels within 131 meV. With it, the second pair of levels there lies 101 meV lower than the first, and the third 895 meV lower. That fits one threefold level which the crystal field has split, with a split-off energy of 837 meV, though the levels' orbitals weren't examined.", "Without the coupling, the conduction edge isn't a threefold level that lies clear of the other bands, so it gets no split-off energy.", "Spins at the valence edge: the band's two branches lie within 1 meV of each other. Near Γ they have no splitting that is linear in k, or one with a coefficient under 0.05 eV Å.", "Spins at the conduction edge: the band's two branches lie within 1 meV of each other. Near Γ they have no splitting that is linear in k, or one with a coefficient under 0.05 eV Å."]}, "run_times": {"this_property": ["r²SCAN+SOC single point with band energies (8 atoms, 50 k-points, with a search for the band edges): 57 s on 16 vCPUs (Intel Xeon)."]}}